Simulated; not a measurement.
{"formula": "La3Se4", "space_group": "I-43d", "property": "relaxed structure and ground state", "method": {"name": "r²SCAN+rVV10", "program": "dft", "in_general": "The crystal is relaxed with density functional theory in a plane-wave PAW code, using r²SCAN+rVV10, with spin. That is r²SCAN, a meta-GGA functional, with the nonlocal rVV10 term for dispersion forces. DFT starts from a learned potential's guess (PET-MAD or PET-OMat) where that lies near the starting structure, and from the starting structure too where the guess goes far. A few collinear magnetic orders are tried wherever a moment survives, and the relaxation keeps the starting symmetry unless such an order lowers it. All this is at 0 K, for perfectly ordered crystals, without zero-point energy, spin–orbit coupling or a Hubbard U."}, "structure": {"cell": {"a": 9.057}, "sites": [["La", "12a", 0.375, 0, 0.25], ["Se", "16c", 0.0752, 0.0752, 0.0752]], "relaxed_in": "r²SCAN+rVV10", "starting_structure": "a measured one from the Crystallography Open Database", "before_relaxation": {"space_group": "I-43d", "cell": {"a": 9.06}, "sites": [["La", "12a", 0.375, 0, 0.25], ["Se", "16c", 0.075, 0.075, 0.075]]}}, "values": {"volume_Å3_per_atom": 26.54, "density_g_per_cm3": 6.55, "formation_energy_eV_per_atom": -2.327, "cohesive_energy_eV_per_atom": 5.68, "band_gap_eV": 0.0, "magnetic_order": "none"}, "measured": ["Measured at an unlisted temperature: a = 9.060 Å (Solid Compound of Transition Elements, Int. Conference Stuttgart 1979, page 114, 1973; COD 1537932). The relaxed volume is 0.1% smaller. In the measured cell, the relaxed fractional coordinates put every atom within 0.01 Å of its measured place."], "notes_on_the_results": {"notes": ["Relaxed La₃Se₄: space group I-43d, 14 atoms in the primitive cell, 26.54 Å³ per atom, 6.55 g/cm³", "Neighbours: La has 8 Se (4 at 3.06 and 4 at 3.22 Å). Se has 6 La (3 at 3.06 and 3 at 3.22 Å).", "Formation energy: −2.327 eV per atom, from double hcp La (space group P6_3/mmc) and trigonal Se (space group P3_121).", "Magnetism: no moments. No lower state came from starting with parallel or opposed spins.", "Band gap (r²SCAN+rVV10): none, so it is a metal. The density of states at the Fermi level, averaged over about 0.1 eV, is 0.94 per eV per atom."]}, "run_times": {"this_calculation": ["r²SCAN+rVV10 single point, 8 runs (14 atoms): from 12 s (128 k-points, light settings) to 44 s (7×7×7 k-mesh) on 4 vCPUs, summing to 2.9 min.", "r²SCAN+rVV10 single point, 4 runs (spin-polarised, light settings): from 30 s (14 atoms, 5×5×5 k-mesh) to 73 s (28 atoms, 64 k-points) on 16 vCPUs, summing to 2.9 min.", "r²SCAN+rVV10 relaxation (14 atoms, 5×5×5 k-mesh, 5 steps): 16 s on 16 vCPUs (AMD EPYC).", "r²SCAN+rVV10 single point with band energies (14 atoms, 5×5×5 k-mesh, bands at 39 k-points): 38 s on 16 vCPUs (AMD EPYC).", "Together these used 73 vCPU-minutes."]}}